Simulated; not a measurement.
{"material": "amorphous Si₀.₆Zr₀.₄O₂ on 4H-SiC", "family": "amorphous insulators on GaN and silicon carbide", "design": {"channel": "4H-SiC", "host": "Si", "guest": "Zr", "share": 0.4, "nitrogen": 0}, "what": "one cell of amorphous Si₀.₆Zr₀.₄O₂", "formula": "Zr14O70Si21", "method": "Quenched from the melt with the learned potential PET-MAD, which also gave the vibrations, and relaxed with its cell in r²SCAN (our DFT code). The gap with vibrations is from one snapshot, so its difference from the gap at rest is noisy. A gap is at Γ. It passes over one filled level for every 20 anions, and up to as many empty ones that are spread over fewer than ten atoms. The optical permittivity is from r²SCAN in VASP.", "check_against_measurements": {"summary": "Barriers for holes were compared with 18 photoemission values from three groups, mostly of simple oxides on GaN. A change of insulator within one group's values was 0.63 eV off, against 1.03 eV for predicting no change, but among the metal oxides alone it was hardly better than predicting no change. Barriers for electrons failed the same check (1.6 eV off, no better than no change), and oxynitrides, the interface's own dipole and the other properties are unchecked.", "properties": {"barrier for holes": {"bar": "missed, with an error in a change of 0.63 eV, where 0.5 was allowed and predicting no change gives 1.03", "least_change_taken_as_resolved": "0.65 eV"}}, "failed": {"barrier for electrons": "an error in a change of 1.63 eV, against a bar of 0.50 and 1.60 for predicting no change"}}, "known_limit": "Against 12 measured cases on GaN and SiC, ten of this method's conduction edges were within about 0.8 eV, as often high as low. MgO's was about 3 eV too low, and that of an oxide of Al and Ti 1.5 eV too high. So a change in the barrier for electrons between insulators was no better than predicting none.", "caveats": ["By our own rule, a cell is partly crystallised if its cations' strongest Bragg peak is over half a perfect crystal's. Glassy ones have 0.15 to 0.4 of it, and some lie between.", "The hybrid's gaps of these glasses can miss those of real films by about 2 eV either way. Silica's is 9.9 eV against a measured 8.9 (Afanas'ev and Stesmans, 2000), and MgO's barriers on GaN are 2.3 eV for holes and 0.1 for electrons, against a measured 1.2 and 2.8 (Supardan and colleagues, 2019)."], "quench_ps": 13.8, "partly_crystallised": false, "density_g_cm3": 3.154, "optical_permittivity_zz": 2.789, "gap_ev": {"r2scan": 4.556, "hse06": 5.691, "dielectric_dependent_pbe0": 7.543, "dielectric_dependent_pbe0_with_vibrations": 7.607}, "cations": {"Si": {"anions_around": 4.0, "median_bond_angstrom": 1.618}, "Zr": {"anions_around": 5.643, "median_bond_angstrom": 2.061}}, "largest_force_left_ev_angstrom": 0.048, "structure_from_learned_potential": {"lattice_angstrom": [[11.611, 0.0, 0.0], [0.0, 11.611, 0.0], [0.0, 0.0, 11.611]], "sites_fractional": [["O", 0.472, 0.8733, 0.7456], ["O", 0.6366, 0.7446, 0.636], ["O", 0.0358, 0.8745, 0.8398], ["O", 0.5805, 0.4909, 0.246], ["O", 0.7036, 0.9373, 0.9867], ["O", 0.6592, 0.1166, 0.8296], ["O", 0.7002, 0.9074, 0.7665], ["Zr", 0.3664, 0.8245, 0.1279], ["Zr", 0.0894, 0.9646, 0.2309], ["O", 0.4653, 0.2681, 0.6523], ["Si", 0.7335, 0.4858, 0.8257], ["O", 0.3787, 0.5316, 0.0533], ["O", 0.3237, 0.9331, 0.5781], ["Zr", 0.7978, 0.8707, 0.3395], ["Zr", 0.1899, 0.5474, 0.4692], ["O", 0.7024, 0.737, 0.4075], ["Si", 0.5978, 0.8687, 0.6806], ["O", 0.1066, 0.1788, 0.5602], ["O", 0.0805, 0.807, 0.6292], ["O", 0.4698, 0.9482, 0.3832], ["Si", 0.8784, 0.5792, 0.0384], ["Si", 0.7282, 0.9993, 0.865], ["Si", 0.6349, 0.9203, 0.1049], ["O", 0.947, 0.6979, 0.0205], ["O", 0.1915, 0.4201, 0.125], ["O", 0.3132, 0.5407, 0.2769], ["Si", 0.0394, 0.6963, 0.2993], ["O", 0.8649, 0.024, 0.875], ["O", 0.8254, 0.5268, 0.9247], ["O", 0.0354, 0.2846, 0.0247], ["Si", 0.5485, 0.3728, 0.1832], ["O", 0.4071, 0.3526, 0.1882], ["O", 0.0839, 0.7291, 0.4315], ["O", 0.4637, 0.7106, 0.2214], ["Zr", 0.1926, 0.502, 0.7732], ["O", 0.942, 0.3306, 0.2842], ["Si", 0.9817, 0.0076, 0.8044], ["O", 0.2685, 0.2125, 0.9444], ["O", 0.9353, 0.127, 0.3875], ["Si", 0.0813, 0.4128, 0.0379], ["O", 0.5834, 0.3988, 0.0518], ["O", 0.6208, 0.2618, 0.2276], ["O", 0.3484, 0.5272, 0.5366], ["Zr", 0.1297, 0.1453, 0.0014], ["Si", 0.695, 0.1689, 0.1533], ["Si", 0.3214, 0.4594, 0.1573], ["Si", 0.4531, 0.2491, 0.5159], ["O", 0.5333, 0.1491, 0.4622], ["O", 0.2198, 0.3276, 0.6858], ["O", 0.8976, 0.6714, 0.5611], ["Zr", 0.6652, 0.6354, 0.2729], ["O", 0.6891, 0.8193, 0.1897], ["Si", 0.5726, 0.0155, 0.4527], ["Zr", 0.7262, 0.6178, 0.5675], ["O", 0.9024, 0.6985, 0.292], ["O", 0.693, 0.2059, 0.02], ["O", 0.3467, 0.444, 0.8211], ["O", 0.1132, 0.9591, 0.0524], ["O", 0.2807, 0.9286, 0.2314], ["O", 0.924, 0.8812, 0.4771], ["O", 0.074, 0.0984, 0.8504], ["O", 0.104, 0.7701, 0.2], ["Zr", 0.3097, 0.9038, 0.4143], ["Si", 0.9422, 0.1926, 0.2641], ["O", 0.2583, 0.758, 0.0199], ["O", 0.9286, 0.9274, 0.2405], ["O", 0.481, 0.3682, 0.446], ["O", 0.6967, 0.9958, 0.3926], ["O", 0.3539, 0.0745, 0.7565], ["O", 0.2484, 0.8729, 0.7746], ["Si", 0.9872, 0.7678, 0.5315], ["Zr", 0.0172, 0.047, 0.5108], ["O", 0.0677, 0.557, 0.3138], ["O", 0.8281, 0.1629, 0.1908], ["O", 0.9606, 0.0144, 0.6699], ["O", 0.5028, 0.6029, 0.4057], ["O", 0.5842, 0.9641, 0.5808], ["O", 0.1428, 0.9761, 0.4046], ["Zr", 0.9005, 0.4943, 0.2811], ["O", 0.1047, 0.466, 0.9121], ["O", 0.141, 0.6833, 0.8279], ["Si", 0.6455, 0.2408, 0.8937], ["O", 0.7686, 0.5269, 0.3819], ["Zr", 0.0932, 0.7885, 0.0046], ["O", 0.5084, 0.2813, 0.8827], ["O", 0.0586, 0.1377, 0.198], ["O", 0.9758, 0.4899, 0.0969], ["O", 0.503, 0.8945, 0.0661], ["O", 0.6092, 0.5454, 0.8564], ["Si", 0.3978, 0.6439, 0.3239], ["Si", 0.3543, 0.9429, 0.714], ["Zr", 0.4842, 0.4626, 0.931], ["Si", 0.2004, 0.2788, 0.552], ["O", 0.587, 0.5122, 0.5847], ["Si", 0.1308, 0.8025, 0.7573], ["O", 0.7816, 0.5275, 0.7047], ["O", 0.1323, 0.5606, 0.6241], ["O", 0.7892, 0.5701, 0.1493], ["O", 0.309, 0.7267, 0.3924], ["O", 0.3158, 0.2193, 0.4974], ["Si", 0.4809, 0.4965, 0.502], ["O", 0.6374, 0.0434, 0.1705], ["Zr", 0.3577, 0.243, 0.7867], ["O", 0.7198, 0.3451, 0.8383], ["O", 0.1596, 0.3822, 0.4674]]}, "structure_after_r2scan": {"lattice_angstrom": [[11.494, 0.276, -0.065], [0.276, 11.575, 0.231], [-0.065, 0.231, 11.832]], "sites_fractional": [["O", 0.4778, 0.8646, 0.7439], ["O", 0.6494, 0.74, 0.642], ["O", 0.0475, 0.8652, 0.8401], ["O", 0.5868, 0.492, 0.2404], ["O", 0.6965, 0.932, 0.988], ["O", 0.6693, 0.1178, 0.8325], ["O", 0.7021, 0.904, 0.7713], ["Zr", 0.3584, 0.8323, 0.1218], ["Zr", 0.0849, 0.9702, 0.2389], ["O", 0.4725, 0.267, 0.6567], ["Si", 0.7308, 0.4867, 0.8275], ["O", 0.3741, 0.5438, 0.0444], ["O", 0.3312, 0.9316, 0.5744], ["Zr", 0.7966, 0.8669, 0.3405], ["Zr", 0.1847, 0.5343, 0.4706], ["O", 0.696, 0.7364, 0.4077], ["Si", 0.605, 0.8636, 0.6834], ["O", 0.116, 0.162, 0.5624], ["O", 0.083, 0.8074, 0.6291], ["O", 0.4738, 0.9617, 0.3836], ["Si", 0.8683, 0.5884, 0.0376], ["Si", 0.7298, 0.9914, 0.868], ["Si", 0.6307, 0.9225, 0.1065], ["O", 0.936, 0.7061, 0.0168], ["O", 0.1903, 0.433, 0.1165], ["O", 0.307, 0.5546, 0.2652], ["Si", 0.0395, 0.6958, 0.3044], ["O", 0.8692, 0.0008, 0.882], ["O", 0.8098, 0.5375, 0.9297], ["O", 0.0388, 0.2903, 0.0269], ["Si", 0.5495, 0.3795, 0.1792], ["O", 0.4072, 0.3659, 0.1868], ["O", 0.0845, 0.7202, 0.4348], ["O", 0.4602, 0.7162, 0.2186], ["Zr", 0.1842, 0.4959, 0.7683], ["O", 0.9406, 0.3345, 0.2831], ["Si", 0.9831, 0.0003, 0.8054], ["O", 0.2687, 0.1975, 0.9392], ["O", 0.9364, 0.1309, 0.3928], ["Si", 0.0782, 0.42, 0.0334], ["O", 0.582, 0.4043, 0.0487], ["O", 0.6158, 0.2594, 0.2231], ["O", 0.3467, 0.5286, 0.5358], ["Zr", 0.1256, 0.1452, 0.9958], ["Si", 0.6958, 0.1684, 0.1542], ["Si", 0.3182, 0.4743, 0.1499], ["Si", 0.4601, 0.248, 0.5235], ["O", 0.5477, 0.153, 0.4707], ["O", 0.223, 0.3139, 0.6835], ["O", 0.9006, 0.6709, 0.564], ["Zr", 0.6566, 0.6407, 0.2749], ["O", 0.6835, 0.8179, 0.1932], ["Si", 0.5779, 0.0173, 0.4558], ["Zr", 0.7325, 0.6134, 0.5678], ["O", 0.9009, 0.7025, 0.2969], ["O", 0.6965, 0.2024, 0.0217], ["O", 0.3389, 0.4301, 0.8241], ["O", 0.0992, 0.9685, 0.0596], ["O", 0.2771, 0.9309, 0.2298], ["O", 0.9249, 0.8802, 0.477], ["O", 0.0663, 0.0956, 0.8507], ["O", 0.1011, 0.7713, 0.2057], ["Zr", 0.3165, 0.9097, 0.4132], ["Si", 0.9409, 0.1969, 0.2692], ["O", 0.2431, 0.7707, 0.0169], ["O", 0.9244, 0.9311, 0.2439], ["O", 0.4812, 0.3684, 0.4516], ["O", 0.7015, 0.9966, 0.3951], ["O", 0.3616, 0.0713, 0.7495], ["O", 0.2521, 0.8766, 0.7673], ["Si", 0.9912, 0.7643, 0.5346], ["Zr", 0.016, 0.0413, 0.516], ["O", 0.0687, 0.5548, 0.3141], ["O", 0.8285, 0.1671, 0.1963], ["O", 0.9567, 0.0128, 0.6736], ["O", 0.4984, 0.597, 0.3973], ["O", 0.5895, 0.9583, 0.5809], ["O", 0.1418, 0.9715, 0.4068], ["Zr", 0.9001, 0.4998, 0.2784], ["O", 0.0933, 0.4698, 0.906], ["O", 0.1718, 0.6681, 0.8002], ["Si", 0.6516, 0.24, 0.8958], ["O", 0.7716, 0.5287, 0.3811], ["Zr", 0.0771, 0.8037, 0.0203], ["O", 0.5123, 0.2813, 0.8852], ["O", 0.058, 0.1419, 0.2056], ["O", 0.9709, 0.4954, 0.0937], ["O", 0.4948, 0.9081, 0.0717], ["O", 0.5985, 0.5421, 0.8435], ["Si", 0.3914, 0.6488, 0.3186], ["Si", 0.3596, 0.9411, 0.7082], ["Zr", 0.4776, 0.4642, 0.9264], ["Si", 0.2048, 0.2644, 0.5552], ["O", 0.5897, 0.5151, 0.5795], ["Si", 0.1435, 0.7974, 0.754], ["O", 0.7863, 0.5218, 0.709], ["O", 0.1169, 0.543, 0.6156], ["O", 0.7854, 0.5837, 0.1509], ["O", 0.3109, 0.7364, 0.389], ["O", 0.3259, 0.2099, 0.5042], ["Si", 0.4813, 0.4964, 0.5013], ["O", 0.6444, 0.0414, 0.171], ["Zr", 0.3641, 0.2378, 0.7877], ["O", 0.7265, 0.345, 0.8455], ["O", 0.1613, 0.3693, 0.467]]}, "run_times": ["r²SCAN and HSE06 on the channel's crystal in our DFT code (8 atoms): 8 s on 16 vCPUs (Intel Xeon).", "melt, quench and vibrations of the glass with PET-MAD, 6 runs (105 atoms): 914 to 1,838 s each on 4 vCPUs (AMD EPYC, Intel Xeon).", "r²SCAN relaxation of the glass in our DFT code, 6 runs (105 atoms): 167 to 313 s each on 16 vCPUs (AMD EPYC).", "levels of the glass in our DFT code, once with HSE06 and twice with dielectric-dependent PBE0, 6 runs (105 atoms): 193 to 270 s each on 16 vCPUs (AMD EPYC).", "melt and quench of the insulator on the channel with PET-MAD, 10 runs (285 atoms): 733 to 1,445 s each on 16 vCPUs (AMD EPYC, Intel Xeon).", "r²SCAN relaxation of the stack in our DFT code, 10 runs (381 atoms): 179 to 457 s each on 16 vCPUs (AMD EPYC, Intel Xeon)."]}